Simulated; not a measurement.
{"formula": "V5Si", "space_group": "Cmmm", "property": "surface energy and work function", "of": {"face": "(1 1 0)", "terminations": ["Si, with V at 0.66 Å beneath it as cut", "V, with V at 0.66 Å and V at 1.28 Å beneath it as cut"]}, "method": {"name": "r²SCAN on a slab", "program": "dft", "known_error": "In our r²SCAN tests on four faces of Fe and Ni, work functions were 0.25 to 1.0 eV too low, and Fe's mean surface energy matched measurement; other magnets' are untested."}, "notes": ["The slab was started in the crystal's magnetic order, and no other was tried at the face.", "The surface stress is rough: in our test on one face of a metal, it went from 0.8 to 1.9 N/m with the mesh and the thickness.", "The moments are sizes, for each element's outermost atoms, however deep those lie. Each is within a sphere whose radius is about 0.4 of its atom's shortest bond, so a change in that bond at the face changes the value by that alone.", "The cut breaks 39.5 V–V (2.57 to 3.02 Å) and 29.6 V–Si (2.57 to 2.83 Å) bonds per nm², for the two new faces together.", "The slab's two sides differ, so its energy and stress are their means, and any pair of numbers is in the order of the terminations.", "The slab is bare and stoichiometric. A learned potential (PET-OMat) chose its cut and starting positions, from which r²SCAN relaxed it, with its middle held. A reconstruction may have been missed, and no other thickness was tried."], "caution": "Some of these results are doubtful; see the notes after them.", "structure": {"cell": {"a": 4.076, "b": 12.319, "c": 3.12}, "sites": [["V", "2a", 0, 0, 0], ["V", "4i", 0, 0.3305, 0], ["V", "4j", 0, 0.1595, 0.5], ["Si", "2c", 0.5, 0, 0.5]], "relaxed_in": "r²SCAN", "starting_structure": "a calculated one from the Alexandria database", "slab": {"atoms": 36, "thickness_A": 11.6, "surface_cell": {"a": 6.24, "b": 7.2, "gamma": 115.7}}}, "values": {"mean_surface_energy_J_per_m2": 2.78, "work_function_eV": [4.79, 3.9], "mean_tensile_surface_stress_averaged_over_directions_N_per_m": 2.0, "outer_atoms_move_out_from_slab_middle_A": [{"Si": -0.19}, {"V": -0.11}], "moment_within_spheres_of_topmost_atoms_μB": [{"V": 0.81}, {"V": 1.61}], "their_moment_within_spheres_in_the_crystal_μB": [{"V": 0.43}, {"V": 0.43}]}, "ground_state": {"method": "r²SCAN", "program": "dft", "energy_above_hull_meV_per_atom": 69, "magnetic_order": "antiferromagnetic", "kind_of_order_is_decided_in_this_method": false}, "notes_on_the_results": {"notes": ["Those differ slightly, which adds to the error of any difference between the runs, and can by itself fail a check.", "Another cut of this face, which the learned potential puts about as low or lower, wasn't calculated to the end or failed a check.", "The remaining notes are on the crystal's structure and ground state.", "The magnetic order is undecided, since the lowest states are too close to rank with confidence. Only some starts reach its moments, and DFT often gives such a metal moments that the real one lacks, so this one's may not be real."]}, "run_times": {"this_property": ["The learned potential PET-OMat, first guess at the structure, which DFT may not use (12 atoms): 11 s on 4 vCPUs (AMD EPYC).", "The learned potential PET-OMat, screening and relaxations of candidate slabs, 4 runs: from 26 s (at most 121 atoms, 1 face) to 1.9 min (at most 96 atoms, 12 faces) on 16 vCPUs, summing to 4.4 min.", "r²SCAN relaxation in a fixed cell, 3 runs (spin-polarised, cell with vacuum): from 94 s (24 atoms, 54 k-points, 5 steps) to 3.5 min (36 atoms, 36 k-points, 7 steps) on 16 vCPUs (AMD EPYC), summing to 7.5 min.", "r²SCAN single point, 9 runs (spin-polarised): from 54 s (12 atoms, 1,377 k-points) to 7.5 min (72 atoms, 45 k-points, cell with vacuum) on 16 vCPUs, summing to 26 min.", "r²SCAN relaxation in a fixed cell, with its SCF unconverged (72 atoms, 18 k-points, spin-polarised, cell with vacuum, 2 steps): 2.0 h on 16 vCPUs (AMD EPYC).", "r²SCAN relaxation in a fixed cell (72 atoms, 18 k-points, spin-polarised, cell with vacuum, 6 steps): 5.2 h on 32 vCPUs (Intel Xeon).", "r²SCAN relaxation in a fixed cell (72 atoms, 18 k-points, spin-polarised, cell with vacuum, 6 steps): 29 min on 16 vCPUs (AMD EPYC).", "Together these used 216 vCPU-hours.", "These runs were for 5 cuts of its faces together."]}}